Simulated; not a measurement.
{"material": "Zn₀.₈₇₅Cd₀.₁₂₅Se₀.₁₈₇₅Te₀.₈₁₂₅/InAs on InAs(110)", "family": "junctions between semiconductors of different families", "design": {"substrate": "InAs", "face": "110", "first": "Zn0.875Cd0.125Se0.1875Te0.8125", "second": "InAs"}, "junction": "Zn₀.₈₇₅Cd₀.₁₂₅Se₀.₁₈₇₅Te₀.₈₁₂₅/InAs on InAs(110)", "substrate": "InAs", "face": "110", "method": "VASP. Each layer is strained to the substrate's lattice and relaxed in r²SCAN+rVV10. Its band edges are HSE06's, plus the shift that spin–orbit coupling gives the valence edge in r²SCAN. A superlattice of the two, relaxed in r²SCAN, lines them up. An alloy's conduction edge is the centre of its lowest unfolded valley. Its valence edge comes from the centre of its cell's three top levels, split again by the standard three-band formula, with its parents' calculated splitting under this strain and the cell's own strength of spin–orbit coupling.", "check_against_measurements": {"summary": "Against 14 measured junctions between families, the barrier for holes missed by 0.38 eV on average and by up to 0.75. Ten have germanium or its tin alloy as one side, six of them from one laboratory, and all ten steps came out too large in size. Only two join a III–V to a II–VI, and both came out about 0.2 eV too small. The other two, with silicon and copper chloride, came out 0.6 eV too small, and silicon-rich layers were left out of these rules after that was seen. Ten were measured on (001), where the offset depends on the interface's make-up, and all were calculated on (110). Barriers for electrons missed by 0.34 on average, their changes were no better than predicting none, and the gaps weren't scored.", "properties": {"barrier for holes": {"bar": "missed, with values 0.38 eV off on average against a bar of 0.34, though its error in a change is 0.17 where predicting no change has 0.49", "least_change_taken_as_resolved": "0.65 eV"}}, "failed": {"barrier for electrons": "an error in a change of 0.34 eV, against a bar of 0.17 and 0.33 for predicting no change"}}, "limits": "The atoms are at rest and the interfaces abrupt. Each layer is taken as coherent and uniform, whether or not it could be grown so. This method's gaps are mostly too small, by up to about 0.3 eV in cubic III–V compounds, 0.5 in cubic II–VI ones and 0.9 in ZnO, so it can close a narrow gap that is really open. Real interfaces between families mix and dope each other, which is left out. Against the centre of the top levels in cells of 256 atoms, in r²SCAN without spin–orbit coupling, an alloy's valence edge was mostly within 0.04 eV, but up to 0.12 too low in alloys of very unlike anions, whose highest, partly localised level lay up to 0.18 above it. The small cell also mixes the valleys, so the conduction edge can lie 0.3 eV above the cell's lowest level, and is then uncertain by about 0.1.", "definition": "A barrier is the step in energy that a carrier meets in passing from the first layer into the second, as the mean of the superlattice's two interfaces. For electrons it is the second layer's conduction edge less the first's, and for holes the first layer's valence edge less the second's.", "barriers_eV": {"HSE06": {"electrons": -1.193, "holes": -0.324}, "HSE06 with spin–orbit coupling": {"electrons": -1.193, "holes": -0.198}}, "alignment_as_calculated": "of type I, with both carriers in the second layer, though its smaller barrier is near enough to zero for the method's error to change the type", "first_layer": {"material": "Zn0.875Cd0.125Se0.1875Te0.8125", "cell": "one special quasirandom structure of 32 atoms", "unstrained_a_by_Vegards_law_A": 6.06, "mean_strain_in_plane_percent": 0.43, "strain_along_growth_axis_percent": -0.3, "mean_tensile_stress_in_plane_GPa": 0.4, "mean_bond_lengths_A": {"Cd–Se": 2.652, "Cd–Te": 2.779, "Zn–Se": 2.499, "Zn–Te": 2.641}, "band_gap_eV": {"HSE06": 1.924, "HSE06 with spin–orbit coupling": 1.691}, "HSE06_valleys_above_conduction_edge_eV": {"Γ": [0.0], "L": [0.72, 0.72, 0.76, 0.79], "X": [1.19, 1.18, 1.11], "Δ": [1.17, 1.16, 1.13]}, "splitting_of_top_two_valence_bands_from_its_parents_under_this_strain_eV": 0.031, "small_cells_own_highest_level_above_the_valence_edge_eV": 0.027, "structure_before_relaxing": {"cell_A": [[8.607, 0.0, 0.0], [0.0, 12.172, 0.0], [0.0, 0.0, 8.548]], "symbols": ["Zn", "Se", "Zn", "Se", "Zn", "Te", "Zn", "Te", "Zn", "Se", "Zn", "Te", "Zn", "Te", "Cd", "Te", "Zn", "Te", "Zn", "Te", "Zn", "Te", "Zn", "Te", "Cd", "Te", "Zn", "Te", "Zn", "Te", "Zn", "Te"], "positions_A": [[0.0, 0.0, 1.069], [0.0, 1.522, 3.206], [2.152, 3.043, 3.206], [2.152, 4.564, 1.069], [0.0, 0.0, 5.343], [0.0, 1.522, 7.48], [2.152, 3.043, 7.48], [2.152, 4.564, 5.343], [0.0, 6.086, 1.069], [0.0, 7.608, 3.206], [2.152, 9.129, 3.206], [2.152, 10.65, 1.069], [0.0, 6.086, 5.343], [0.0, 7.608, 7.48], [2.152, 9.129, 7.48], [2.152, 10.65, 5.343], [4.303, 0.0, 1.069], [4.303, 1.522, 3.206], [6.455, 3.043, 3.206], [6.455, 4.564, 1.069], [4.303, 0.0, 5.343], [4.303, 1.522, 7.48], [6.455, 3.043, 7.48], [6.455, 4.564, 5.343], [4.303, 6.086, 1.069], [4.303, 7.608, 3.206], [6.455, 9.129, 3.206], [6.455, 10.65, 1.069], [4.303, 6.086, 5.343], [4.303, 7.608, 7.48], [6.455, 9.129, 7.48], [6.455, 10.65, 5.343]]}, "structure_after_relaxing": {"cell_A": [[8.607, 0.0, 0.0], [0.0, 12.172, 0.0], [0.0, 0.0, 8.544]], "symbols": ["Zn", "Se", "Zn", "Se", "Zn", "Te", "Zn", "Te", "Zn", "Se", "Zn", "Te", "Zn", "Te", "Cd", "Te", "Zn", "Te", "Zn", "Te", "Zn", "Te", "Zn", "Te", "Cd", "Te", "Zn", "Te", "Zn", "Te", "Zn", "Te"], "positions_A": [[-0.024, 0.098, 1.171], [0.006, 1.549, 3.194], [2.037, 3.021, 3.145], [1.992, 4.458, 1.109], [-0.011, 0.128, 5.223], [0.003, 1.518, 7.473], [2.099, 3.108, 7.551], [2.119, 4.566, 5.314], [0.071, 6.055, 1.185], [0.018, 7.586, 3.186], [2.037, 9.068, 3.217], [2.122, 10.749, 1.195], [-0.008, 6.139, 5.223], [-0.067, 7.489, 7.498], [2.131, 9.174, 7.461], [2.116, 10.775, 5.209], [4.327, 0.014, 1.107], [4.299, 1.588, 3.199], [6.568, 2.931, 3.216], [6.581, 4.465, 1.108], [4.324, 0.03, 5.319], [4.281, 1.56, 7.495], [6.479, 3.042, 7.453], [6.493, 4.542, 5.287], [4.202, 5.925, 1.103], [4.29, 7.679, 3.266], [6.571, 9.054, 3.209], [6.488, 10.658, 1.104], [4.32, 6.026, 5.289], [4.404, 7.576, 7.4], [6.511, 9.157, 7.481], [6.504, 10.679, 5.312]]}}, "second_layer": {"material": "InAs", "cell": "four atoms", "unstrained_a_by_Vegards_law_A": 6.086, "mean_strain_in_plane_percent": 0.0, "strain_along_growth_axis_percent": -0.0, "mean_tensile_stress_in_plane_GPa": -0.0, "mean_bond_lengths_A": {"In–As": 2.635}, "band_gap_eV": {"HSE06": 0.407, "HSE06 with spin–orbit coupling": 0.3}, "HSE06_valleys_above_conduction_edge_eV": {"Γ": [-0.0], "L": [1.19, 1.19, 1.19, 1.19], "X": [1.74, 1.74, 1.74], "Δ": [1.8, 1.8, 1.8]}, "r2SCAN_splitting_of_top_two_valence_bands_eV": 0.0, "structure_before_relaxing": {"cell_A": [[4.303, 0.0, 0.0], [0.0, 6.086, 0.0], [0.0, 0.0, 4.303]], "symbols": ["In", "As", "In", "As"], "positions_A": [[0.0, 0.0, 1.076], [0.0, 1.522, 3.228], [2.152, 3.043, 3.228], [2.152, 4.564, 1.076]]}, "structure_after_relaxing": {"cell_A": [[4.303, 0.0, 0.0], [0.0, 6.086, 0.0], [0.0, 0.0, 4.303]], "symbols": ["In", "As", "In", "As"], "positions_A": [[0.0, 0.0, 1.076], [0.0, 1.522, 3.228], [2.152, 3.043, 3.228], [2.152, 4.564, 1.076]]}}, "superlattice_before_relaxing": {"cell_A": [[8.607, 0.0, 0.0], [0.0, 12.172, 0.0], [0.0, 0.0, 34.302]], "symbols": ["Zn", "Se", "Zn", "Se", "Zn", "Te", "Zn", "Te", "Zn", "Se", "Zn", "Te", "Zn", "Te", "Cd", "Te", "Zn", "Te", "Zn", "Te", "Zn", "Te", "Zn", "Te", "Cd", "Te", "Zn", "Te", "Zn", "Te", "Zn", "Te", "Zn", "Se", "Zn", "Se", "Zn", "Te", "Zn", "Te", "Zn", "Se", "Zn", "Te", "Zn", "Te", "Cd", "Te", "Zn", "Te", "Zn", "Te", "Zn", "Te", "Zn", "Te", "Cd", "Te", "Zn", "Te", "Zn", "Te", "Zn", "Te", "In", "As", "In", "As", "In", "As", "In", "As", "In", "As", "In", "As", "In", "As", "In", "As", "In", "As", "In", "As", "In", "As", "In", "As", "In", "As", "In", "As", "In", "As", "In", "As", "In", "As", "In", "As", "In", "As", "In", "As", "In", "As", "In", "As", "In", "As", "In", "As", "In", "As", "In", "As", "In", "As", "In", "As", "In", "As", "In", "As", "In", "As", "In", "As"], "positions_A": [[8.583, 0.098, 1.171], [0.006, 1.549, 3.194], [2.037, 3.021, 3.145], [1.992, 4.458, 1.109], [8.596, 0.128, 5.223], [0.003, 1.518, 7.473], [2.099, 3.108, 7.551], [2.119, 4.566, 5.314], [0.071, 6.055, 1.185], [0.018, 7.586, 3.186], [2.037, 9.068, 3.217], [2.122, 10.749, 1.195], [8.599, 6.139, 5.223], [8.54, 7.489, 7.498], [2.131, 9.174, 7.461], [2.116, 10.775, 5.209], [4.327, 0.014, 1.107], [4.299, 1.588, 3.199], [6.568, 2.931, 3.216], [6.581, 4.465, 1.108], [4.324, 0.03, 5.319], [4.281, 1.56, 7.495], [6.479, 3.042, 7.453], [6.493, 4.542, 5.287], [4.202, 5.925, 1.103], [4.29, 7.679, 3.266], [6.571, 9.054, 3.209], [6.488, 10.658, 1.104], [4.32, 6.026, 5.289], [4.404, 7.576, 7.4], [6.511, 9.157, 7.481], [6.504, 10.679, 5.312], [8.583, 0.098, 9.715], [0.006, 1.549, 11.738], [2.037, 3.021, 11.689], [1.992, 4.458, 9.653], [8.596, 0.128, 13.767], [0.003, 1.518, 16.017], [2.099, 3.108, 16.095], [2.119, 4.566, 13.858], [0.071, 6.055, 9.729], [0.018, 7.586, 11.73], [2.037, 9.068, 11.761], [2.122, 10.749, 9.739], [8.599, 6.139, 13.767], [8.54, 7.489, 16.042], [2.131, 9.174, 16.005], [2.116, 10.775, 13.753], [4.327, 0.014, 9.651], [4.299, 1.588, 11.743], [6.568, 2.931, 11.76], [6.581, 4.465, 9.652], [4.324, 0.03, 13.863], [4.281, 1.56, 16.039], [6.479, 3.042, 15.997], [6.493, 4.542, 13.831], [4.202, 5.925, 9.647], [4.29, 7.679, 11.81], [6.571, 9.054, 11.753], [6.488, 10.658, 9.648], [4.32, 6.026, 13.833], [4.404, 7.576, 15.944], [6.511, 9.157, 16.025], [6.504, 10.679, 13.856], [8.607, 0.0, 18.164], [8.607, 1.522, 20.316], [2.152, 3.043, 20.316], [2.152, 4.564, 18.164], [8.607, 0.0, 22.467], [8.607, 1.522, 24.619], [2.152, 3.043, 24.619], [2.152, 4.564, 22.467], [8.607, 0.0, 26.771], [8.607, 1.522, 28.923], [2.152, 3.043, 28.923], [2.152, 4.564, 26.771], [8.607, 0.0, 31.074], [8.607, 1.522, 33.226], [2.152, 3.043, 33.226], [2.152, 4.564, 31.074], [8.607, 6.086, 18.164], [8.607, 7.608, 20.316], [2.152, 9.129, 20.316], [2.152, 10.65, 18.164], [8.607, 6.086, 22.467], [8.607, 7.608, 24.619], [2.152, 9.129, 24.619], [2.152, 10.65, 22.467], [8.607, 6.086, 26.771], [8.607, 7.608, 28.923], [2.152, 9.129, 28.923], [2.152, 10.65, 26.771], [8.607, 6.086, 31.074], [8.607, 7.608, 33.226], [2.152, 9.129, 33.226], [2.152, 10.65, 31.074], [4.303, 0.0, 18.164], [4.303, 1.522, 20.316], [6.455, 3.043, 20.316], [6.455, 4.564, 18.164], [4.303, 0.0, 22.467], [4.303, 1.522, 24.619], [6.455, 3.043, 24.619], [6.455, 4.564, 22.467], [4.303, 0.0, 26.771], [4.303, 1.522, 28.923], [6.455, 3.043, 28.923], [6.455, 4.564, 26.771], [4.303, 0.0, 31.074], [4.303, 1.522, 33.226], [6.455, 3.043, 33.226], [6.455, 4.564, 31.074], [4.303, 6.086, 18.164], [4.303, 7.608, 20.316], [6.455, 9.129, 20.316], [6.455, 10.65, 18.164], [4.303, 6.086, 22.467], [4.303, 7.608, 24.619], [6.455, 9.129, 24.619], [6.455, 10.65, 22.467], [4.303, 6.086, 26.771], [4.303, 7.608, 28.923], [6.455, 9.129, 28.923], [6.455, 10.65, 26.771], [4.303, 6.086, 31.074], [4.303, 7.608, 33.226], [6.455, 9.129, 33.226], [6.455, 10.65, 31.074]]}, "superlattice_after_relaxing": {"cell_A": [[8.607, 0.0, 0.0], [0.0, 12.172, 0.0], [0.0, 0.0, 34.302]], "symbols": ["Zn", "Se", "Zn", "Se", "Zn", "Te", "Zn", "Te", "Zn", "Se", "Zn", "Te", "Zn", "Te", "Cd", "Te", "Zn", "Te", "Zn", "Te", "Zn", "Te", "Zn", "Te", "Cd", "Te", "Zn", "Te", "Zn", "Te", "Zn", "Te", "Zn", "Se", "Zn", "Se", "Zn", "Te", "Zn", "Te", "Zn", "Se", "Zn", "Te", "Zn", "Te", "Cd", "Te", "Zn", "Te", "Zn", "Te", "Zn", "Te", "Zn", "Te", "Cd", "Te", "Zn", "Te", "Zn", "Te", "Zn", "Te", "In", "As", "In", "As", "In", "As", "In", "As", "In", "As", "In", "As", "In", "As", "In", "As", "In", "As", "In", "As", "In", "As", "In", "As", "In", "As", "In", "As", "In", "As", "In", "As", "In", "As", "In", "As", "In", "As", "In", "As", "In", "As", "In", "As", "In", "As", "In", "As", "In", "As", "In", "As", "In", "As", "In", "As", "In", "As", "In", "As", "In", "As", "In", "As"], "positions_A": [[8.612, 0.152, 1.09], [0.015, 1.561, 3.165], [2.04, 3.04, 3.165], [1.989, 4.521, 1.159], [8.594, 0.146, 5.198], [0.001, 1.532, 7.453], [2.098, 3.116, 7.526], [2.123, 4.591, 5.311], [0.088, 6.179, 1.099], [0.014, 7.612, 3.186], [2.04, 9.072, 3.18], [2.126, 10.706, 1.101], [8.598, 6.156, 5.209], [8.54, 7.516, 7.471], [2.134, 9.203, 7.423], [2.115, 10.796, 5.157], [4.314, 0.045, 1.006], [4.294, 1.591, 3.146], [6.569, 2.942, 3.193], [6.58, 4.566, 1.134], [4.321, 0.052, 5.277], [4.275, 1.566, 7.466], [6.468, 3.047, 7.449], [6.493, 4.548, 5.278], [4.182, 6.038, 0.991], [4.294, 7.687, 3.253], [6.569, 9.065, 3.23], [6.496, 10.704, 1.152], [4.327, 6.048, 5.282], [4.405, 7.6, 7.391], [6.51, 9.18, 7.466], [6.499, 10.706, 5.308], [8.585, 0.104, 9.69], [0.009, 1.56, 11.71], [2.035, 3.04, 11.638], [2.0, 4.479, 9.613], [8.59, 0.139, 13.739], [-0.004, 1.605, 15.946], [2.144, 3.157, 16.053], [2.109, 4.588, 13.794], [0.076, 6.061, 9.685], [0.016, 7.606, 11.674], [2.035, 9.083, 11.756], [2.123, 10.757, 9.722], [8.588, 6.162, 13.694], [8.509, 7.59, 15.916], [2.144, 9.244, 16.112], [2.108, 10.77, 13.773], [4.327, 0.024, 9.624], [4.294, 1.605, 11.705], [6.569, 2.941, 11.754], [6.579, 4.479, 9.643], [4.321, 0.02, 13.797], [4.306, 1.595, 15.942], [6.46, 3.161, 16.102], [6.494, 4.554, 13.834], [4.207, 5.954, 9.645], [4.292, 7.698, 11.82], [6.571, 9.07, 11.742], [6.486, 10.673, 9.635], [4.318, 6.028, 13.826], [4.397, 7.585, 15.959], [6.461, 9.247, 16.086], [6.497, 10.69, 13.843], [8.582, -0.058, 18.281], [8.599, 1.528, 20.366], [2.151, 3.04, 20.284], [2.157, 4.494, 18.084], [8.607, -0.019, 22.501], [8.607, 1.506, 24.649], [2.15, 3.031, 24.627], [2.15, 4.545, 22.463], [8.606, -0.009, 26.807], [8.604, 1.505, 28.966], [2.154, 3.02, 28.955], [2.152, 4.541, 26.795], [8.609, -0.005, 31.133], [8.612, 1.444, 33.333], [2.127, 2.977, 33.225], [2.16, 4.547, 31.115], [8.598, 5.963, 18.26], [8.607, 7.592, 20.326], [2.15, 9.123, 20.341], [2.157, 10.687, 18.246], [8.612, 6.08, 22.494], [8.609, 7.589, 24.656], [2.149, 9.114, 24.645], [2.15, 10.63, 22.501], [8.608, 6.067, 26.814], [8.605, 7.578, 28.98], [2.15, 9.103, 28.911], [2.15, 10.642, 26.783], [8.611, 6.063, 31.154], [8.637, 7.512, 33.357], [2.131, 9.054, 33.086], [2.151, 10.659, 31.032], [4.331, -0.042, 18.288], [4.312, 1.532, 20.377], [6.457, 3.048, 20.334], [6.45, 4.475, 18.134], [4.303, -0.022, 22.507], [4.304, 1.506, 24.653], [6.457, 3.028, 24.625], [6.457, 4.564, 22.486], [4.306, -0.015, 26.808], [4.309, 1.499, 28.965], [6.456, 3.028, 28.922], [6.457, 4.547, 26.776], [4.302, 0.007, 31.146], [4.291, 1.471, 33.339], [6.468, 2.926, 33.127], [6.453, 4.55, 31.069], [4.312, 5.977, 18.29], [4.302, 7.599, 20.348], [6.456, 9.122, 20.286], [6.451, 10.596, 18.1], [4.299, 6.075, 22.497], [4.302, 7.596, 24.64], [6.458, 9.113, 24.624], [6.457, 10.625, 22.462], [4.304, 6.063, 26.779], [4.307, 7.589, 28.919], [6.458, 9.116, 28.932], [6.459, 10.635, 26.779], [4.305, 6.083, 31.077], [4.293, 7.591, 33.21], [6.492, 9.017, 33.149], [6.458, 10.643, 31.087]]}, "run_times": ["r²SCAN+rVV10 relaxation of a strained layer in VASP, 2 runs (4 to 32 atoms): 54 to 2,119 s each on 16 vCPUs (AMD EPYC).", "r²SCAN and HSE06 levels of a strained layer in VASP, 2 runs (4 to 32 atoms): 94 to 2,158 s each on 16 vCPUs (AMD EPYC).", "r²SCAN levels of a strained layer, without and with spin–orbit coupling, in VASP, 2 runs (4 to 32 atoms): 46 to 807 s each on 16 vCPUs (AMD EPYC, Intel Xeon).", "r²SCAN relaxation of the superlattice in VASP (128 atoms): 2,661 s on 60 vCPUs (Intel Xeon)."]}